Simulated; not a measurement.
{"formula": "Ba3Pt2Ga4", "space_group": "C2/m", "property": "orbital make-up of the electronic states", "method": {"name": "r²SCAN, with Löwdin's projections of the states", "program": "our DFT code", "known_error": "In our tests on 61 crystals, our DFT code and VASP agreed within 0.05 eV on a centre and 1 point on a share nine times in ten, but another choice of orbitals often changes a share by 10 to 60% of itself, and typically moves a centre by 0.1 eV, or by 0.3 for an early metal's d and 0.7 for a metal's p."}, "notes": ["Our DFT code projects the states on free atoms' orbitals, made orthogonal by Löwdin's method, and our own script averages over energy, so counts and shares are approximate.", "A shell's centre is the mean energy of the middle 80% of its filled states, over all its element's atoms, and its marks are the means around their 10% and 90% points. Its count includes its share of the bonds, so a formally empty shell has one too.", "Energies are from the Fermi level, and states are counted down to −12 eV, or −17 for Ba 5p, Ga 4s and Ga 4p. A shell may have gaps between its marks, so its centre is a mean and needn't be a level. Weight in a distant band can pull a mark far out, and the centre too.", "Densities of states are of both spins, and are converged to about 5%, except beside narrow peaks and in dips. Those at the Fermi level are averaged over about 0.1 eV, so beside a steep edge they take in its tail.", "The rest of the states lies in shells that aren't named, such as most elements' outer s, or in no orbital, as between the atoms. Most metals' empty p shells aren't projected on, so their neighbours' counts and shares take in part of that weight.", "The empty d shell of Ba is projected on for the shares, and not for the counts.", "The d shell of Ba is wide enough to take in part of the neighbours' states, so its weight at the Fermi level can be too high.", "These states are calculated without spin–orbit coupling, which would split Ba 5p and Pt 5d."], "structure": {"cell": {"a": 12.246, "b": 4.346, "c": 9.471, "beta": 108.84}, "sites": [["Ba", "2a", 0, 0, 0], ["Ba", "4i", 0.402, 0, 0.3174], ["Pt", "4i", 0.3187, 0, 0.696], ["Ga", "4i", 0.1594, 0, 0.4261], ["Ga", "4i", 0.2685, 0, 0.9376]], "relaxed_in": "r²SCAN", "starting_structure": "a calculated one from the Alexandria database"}, "values": {"filled_shells": {"Ba 5p": {"electrons_per_atom": 5.9, "centre_eV": -13.78, "lower_mark_eV": -14.2, "upper_mark_eV": -13.1}, "Pt 5d": {"electrons_per_atom": 9.1, "centre_eV": -3.16, "lower_mark_eV": -4.4, "upper_mark_eV": -2.1}, "Ga 4s": {"electrons_per_atom": 1.4, "centre_eV": -6.09, "lower_mark_eV": -8.1, "upper_mark_eV": -1.8}, "Ga 4p": {"electrons_per_atom": 2.5, "centre_eV": -2.31, "lower_mark_eV": -7.4, "upper_mark_eV": -0.3}}, "states_at_the_fermi_level_per_eV_per_atom": 0.57, "mean_states_per_eV_per_atom_in_ranges_from_the_fermi_level": {"−1.5 to 0 eV": 0.53, "−0.3 to 0 eV": 0.63, "0 to 0.3 eV": 0.51, "0 to 1.5 eV": 0.57}, "shares_at_the_fermi_level_percent": {"Ga 4p": 46, "Ba 5d": 31, "Pt 5d": 10, "Ga 4s": 4, "the rest": 9}, "states_at_the_fermi_level_per_eV_per_atom_of_its_element": {"Ba 5d": 0.52, "Pt 5d": 0.25, "Ga 4s": 0.054, "Ga 4p": 0.59}}, "ground_state": {"method": "r²SCAN", "program": "our DFT code", "energy_above_hull_meV_per_atom": 75, "magnetic_order": "none"}, "notes_on_the_results": {"notes": ["Within 1.5 eV of the Fermi level the density of states, per eV and atom and averaged over about 0.1 eV, is highest (0.70) at +0.45 eV. Within 1.5 eV of the Fermi level it is lowest (0.31) at −1.30 eV."]}, "run_times": {"this_property": ["Our DFT code, r²SCAN single point with density of states, 2 runs (9 atoms, 324 k-points, 2,048-point k-mesh for the density of states): 41 to 75 s each on 16 vCPUs (AMD EPYC).", "Of these, the runs added for the analysis of the shells (methods run: r²SCAN) used 11 vCPU-minutes.", "Of these, the runs added for the analysis of the Fermi level (methods run: r²SCAN) used 20 vCPU-minutes.", "A calculation may also rest on runs that weren't added for it."]}}